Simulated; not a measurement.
{"material": "amorphous SiO₂/largely crystalline HfO₂ with an oxide layer of 75% V and 25% Ti", "family": "dipole layers between amorphous silica and largely crystalline hafnia", "design": {"dopant": "V", "codopant": "Ti", "share": 25}, "added_cations_1e14_per_cm2": {"Ti": 1.81, "V": 5.44}, "method": "Learned potentials made this structure. NEP89 quenched the two films, and PET-MAD relaxed them, and then, with every mass set to 25 u, melted the middle of the stack at 5000 K, held it at 3200 K for 4.5 ps, cooled it to 1400 K in 9 ps and then to 100 K, and relaxed it. r²SCAN at 500 eV (PAW, Γ point, dipole correction) then relaxed it for up to 12 steps, towards 0.12 eV/Å. Atoms tagged 0 stayed where the potentials put them, and those tagged 2 moved as one body. The undoped stacks' and crystalline oxides' values were calculated beforehand in the DFT code, with the same PAW files. A threshold shift is the vacuum step of a blank, which is the same stack with a layer of HfO₂, less this stack's.", "check_against_measurements": "This method missed its check: for six elements, differences between mean shifts were 0.32 V off, where 0.25 was allowed and predicting no change gives 0.44. That supports a large change's direction, and not its size. The other quantities are unchecked. Measured with Ti alone, in other stacks: about +0.25 V for 1 nm of its oxide (Maeng et al., Applied Physics Letters 96, 082905, 2010). No measured shift was compared for V.", "limits": "There is no silicon channel, gate metal or fixed charge, and the layer was put at the interface by hand. The potentials have no explicit long-range electrostatics. PET-MAD's energies favour large dipoles more than r²SCAN's do, so it probably exaggerates differences between layers. The slab's free faces can set its gap. The melt's height is fixed by an assumed volume for each oxide, which the added thickness mostly repeats.", "note": "This is one small glass. Its step scatters from glass to glass by 0.6 to 1.2 V, depending on the layer, so only the mean of many is a prediction. A state's shares are as the DFT code divides it among the atoms, and another division would give other shares.", "zero_of_the_shifts": "The blank only adds HfO₂ to HfO₂, which should shift nothing, yet its vacuum step lies 0.26 ± 0.05 V from that of the stack with no layer, for an unknown cause. So the zero of these shifts is unsure by about that much, and those from the blank were mostly more negative than the measured ones. This layer's mean shift is negative from the blank and positive from the stack with no layer, so the calculation doesn't show which way it moves a threshold.", "threshold_shift_of_all_cells_V": {"mean": -0.222, "standard_error": 0.061, "cells": 125, "mean_from_the_stack_with_no_layer": 0.061}, "r2SCAN": {"vacuum_step_hafnia_less_silica_eV": -1.183, "slab_gap_eV": 2.143, "highest_filled_state_shares": {"O": 0.95, "Si": 0.0, "Hf": 0.05, "V": 0.0, "Ti": 0.0}, "lowest_empty_state_shares": {"O": 0.28, "Si": 0.0, "Hf": 0.03, "V": 0.68, "Ti": 0.01}, "threshold_shift_V": 0.299, "largest_force_left_eV_per_angstrom": 0.083, "dopants": {"Ti": {"effective_coordination_number": 4.67, "oxygen_bond_angstrom": 1.908, "share_of_its_oxygens_on_Si": 0.0, "share_of_its_oxygens_on_Hf": 0.9}, "V": {"effective_coordination_number": 4.05, "oxygen_bond_angstrom": 1.748, "share_of_its_oxygens_on_Si": 0.0, "share_of_its_oxygens_on_Hf": 0.88}}, "Si_O_Si_bridges": 48, "oxygens_on_one_Si": 0, "O_O_bonds": 0}, "structure_from_the_learned_potentials": {"cell_angstrom": [10.5, 10.5, 30.0], "elements": "O Si O O O O Si O O O Si O O Si O O Si Si Si O O Si O O O Si Si O Si O O O Si O O Si Si O O Si O Si O Si O O O O Si Si O O Si O O Si O O Si O O O O O O O Si O O O Si O O O Hf O O O O O Hf O O Hf O O Hf O O O Hf O O O Hf O O O Hf O Hf O O O O O O O O O O O Hf O O Hf Hf Hf O O Hf O O Hf Hf Hf Hf Hf Hf Hf O O O Hf Hf Hf O O O O O O Hf O O O V V O O V O Ti O O O O O V O O V O O O V O O O Ti O", "tags": "010010001011001101110100101100110100100110001000000100100001011101101111112212221112112212212112212111222112122222112122222121222111111121111212111111111111111111111111111", "positions_angstrom": [[7.891, 5.193, 6.511], [9.349, 1.783, 10.577], [6.822, 0.282, 8.24], [1.609, 0.13, 8.191], [1.869, 1.564, 10.477], [0.536, 1.276, 6.07], [8.693, 3.921, 7.175], [8.406, 7.182, 8.212], [3.514, 8.996, 12.174], [0.491, 7.145, 8.104], [8.846, 4.676, 10.289], [7.821, 1.703, 10.057], [2.058, 3.404, 5.561], [9.74, 7.282, 9.151], [9.707, 6.085, 10.291], [7.078, 8.932, 10.106], [4.563, 2.6, 8.449], [2.385, 7.98, 11.607], [3.313, 5.072, 11.647], [7.328, 5.005, 10.774], [5.439, 8.671, 7.944], [9.977, 9.336, 11.379], [3.94, 5.146, 5.422], [1.858, 6.798, 5.831], [3.042, 5.221, 10.053], [4.308, 0.776, 6.121], [6.057, 5.959, 11.112], [0.919, 8.685, 11.875], [6.03, 9.64, 9.094], [7.02, 7.79, 6.038], [6.035, 9.762, 12.37], [3.951, 1.087, 12.091], [7.302, 1.797, 8.507], [9.853, 8.732, 9.868], [4.41, 7.724, 5.676], [0.564, 7.515, 6.508], [7.112, 8.7, 11.721], [9.622, 7.086, 5.88], [4.414, 2.258, 5.372], [3.178, 2.208, 11.2], [9.837, 0.491, 11.478], [1.221, 1.483, 8.993], [6.127, 2.892, 8.547], [3.434, 6.524, 6.158], [4.918, 5.144, 11.94], [3.928, 3.719, 7.495], [5.436, 10.142, 5.763], [4.317, 1.161, 7.712], [8.194, 6.815, 6.632], [3.628, 3.622, 5.906], [8.135, 2.38, 7.223], [2.587, 6.449, 12.31], [0.884, 2.815, 6.49], [3.536, 6.479, 7.768], [10.137, 1.539, 9.192], [1.424, 10.497, 6.569], [8.848, 4.271, 8.736], [2.868, 0.084, 5.833], [5.616, 8.594, 6.327], [9.495, 3.362, 11.077], [0.703, 9.109, 6.25], [6.602, 7.19, 12.015], [1.26, 4.83, 14.026], [4.825, 10.147, 10.077], [10.112, 3.799, 6.402], [4.094, 2.644, 9.963], [3.669, 6.549, 9.349], [1.507, 2.741, 8.006], [5.249, 6.566, 9.814], [8.657, 8.838, 12.213], [4.582, 10.129, 11.699], [2.787, 7.759, 10.031], [5.794, 3.392, 15.749], [6.466, 0.733, 20.851], [10.044, 0.647, 23.099], [8.297, 10.031, 22.812], [8.304, 1.913, 19.202], [6.545, 9.709, 24.623], [8.295, 7.307, 22.62], [8.292, 2.057, 22.612], [1.245, 5.504, 20.175], [5.247, 0.528, 15.897], [8.916, 7.135, 18.285], [4.793, 8.561, 24.201], [5.371, 7.577, 16.467], [0.701, 2.025, 18.385], [1.293, 8.563, 24.204], [1.293, 4.784, 22.814], [3.348, 2.62, 16.516], [4.793, 10.032, 22.809], [8.293, 3.308, 24.198], [0.372, 5.284, 18.27], [8.294, 4.782, 22.812], [10.317, 0.454, 20.949], [8.249, 6.956, 20.382], [3.045, 2.016, 24.568], [3.048, 7.267, 24.576], [9.958, 6.052, 21.019], [6.544, 5.896, 23.103], [1.2, 7.516, 19.366], [1.04, 7.085, 17.231], [4.537, 10.008, 18.633], [4.791, 4.784, 22.813], [6.54, 7.268, 24.571], [6.543, 2.016, 24.566], [3.084, 5.828, 21.068], [1.776, 10.081, 19.287], [4.79, 7.308, 22.617], [4.734, 7.304, 19.264], [4.791, 2.058, 22.612], [10.04, 2.015, 24.571], [1.293, 10.033, 22.811], [3.043, 0.647, 23.097], [1.29, 7.31, 22.622], [5.631, 2.007, 18.149], [8.221, 10.4, 20.021], [8.295, 8.56, 24.203], [5.568, 5.657, 16.173], [3.042, 9.709, 24.624], [1.29, 2.06, 22.614], [4.792, 3.308, 24.198], [10.045, 9.707, 24.627], [10.041, 7.265, 24.58], [0.884, 8.964, 20.755], [10.043, 5.898, 23.106], [1.42, 1.73, 20.326], [1.292, 3.31, 24.2], [6.545, 0.645, 23.096], [3.042, 5.898, 23.105], [5.927, 9.396, 16.907], [3.289, 8.681, 20.74], [3.096, 2.427, 19.187], [9.432, 8.674, 20.474], [7.087, 3.431, 18.745], [4.586, 5.292, 19.768], [4.758, 1.688, 20.217], [6.543, 4.456, 24.626], [5.606, 3.54, 20.269], [7.39, 9.737, 18.241], [0.952, 3.601, 20.377], [9.169, 3.857, 14.263], [10.043, 4.456, 24.628], [1.975, 3.53, 17.734], [3.041, 4.456, 24.628], [3.118, 0.863, 21.085], [0.444, 3.132, 16.229], [10.417, 4.345, 15.092], [2.459, 5.894, 14.822], [2.768, 8.212, 17.505], [10.026, 5.846, 16.074], [4.982, 2.139, 16.492], [7.661, 9.156, 15.907], [9.561, 1.904, 17.621], [9.202, 0.793, 16.157], [1.847, 7.402, 15.114], [8.59, 3.585, 17.343], [5.488, 4.849, 17.973], [7.542, 5.794, 16.419], [8.998, 9.719, 16.892], [2.831, 3.564, 12.05], [10.338, 8.657, 16.666], [8.84, 5.621, 17.518], [2.215, 5.338, 16.437], [2.855, 5.029, 18.791], [9.603, 0.031, 18.411], [3.173, 9.022, 18.956], [8.011, 5.158, 19.235], [6.89, 8.671, 20.569], [6.29, 6.244, 20.963], [5.212, 8.02, 20.842], [4.17, 5.686, 14.668]]}, "structure_after_r2SCAN": {"cell_angstrom": [10.5, 10.5, 30.0], "elements": "O Si O O O O Si O O O Si O O Si O O Si Si Si O O Si O O O Si Si O Si O O O Si O O Si Si O O Si O Si O Si O O O O Si Si O O Si O O Si O O Si O O O O O O O Si O O O Si O O O Hf O O O O O Hf O O Hf O O Hf O O O Hf O O O Hf O O O Hf O Hf O O O O O O O O O O O Hf O O Hf Hf Hf O O Hf O O Hf Hf Hf Hf Hf Hf Hf O O O Hf Hf Hf O O O O O O Hf O O O V V O O V O Ti O O O O O V O O V O O O V O O O Ti O", "tags": "010010001011001101110100101100110100100110001000000100100001011101101111112212221112112212212112212111222112122222112122222121222111111121111212111111111111111111111111111", "positions_angstrom": [[7.891, 5.193, 6.511], [9.344, 1.798, 10.573], [6.822, 0.282, 8.24], [1.609, 0.13, 8.191], [1.862, 1.576, 10.477], [0.536, 1.276, 6.07], [8.693, 3.921, 7.175], [8.406, 7.182, 8.212], [3.51, 8.971, 12.157], [0.491, 7.145, 8.104], [8.835, 4.686, 10.289], [7.818, 1.715, 10.053], [2.058, 3.404, 5.561], [9.74, 7.282, 9.151], [9.697, 6.093, 10.292], [7.073, 8.937, 10.112], [4.563, 2.6, 8.449], [2.352, 7.995, 11.569], [3.292, 5.089, 11.668], [7.311, 5.014, 10.767], [5.439, 8.671, 7.944], [9.958, 9.355, 11.366], [3.94, 5.146, 5.422], [1.858, 6.798, 5.831], [3.06, 5.22, 10.064], [4.308, 0.776, 6.121], [6.051, 5.978, 11.119], [0.909, 8.721, 11.843], [6.03, 9.64, 9.094], [7.02, 7.79, 6.038], [6.016, 9.773, 12.361], [3.93, 1.078, 12.08], [7.302, 1.797, 8.507], [9.833, 8.738, 9.861], [4.41, 7.724, 5.676], [0.564, 7.515, 6.508], [7.102, 8.716, 11.728], [9.622, 7.086, 5.88], [4.414, 2.258, 5.372], [3.172, 2.217, 11.201], [9.824, 0.504, 11.47], [1.221, 1.483, 8.993], [6.127, 2.892, 8.547], [3.434, 6.524, 6.158], [4.891, 5.216, 11.979], [3.928, 3.719, 7.495], [5.436, 10.142, 5.763], [4.317, 1.161, 7.712], [8.194, 6.815, 6.632], [3.628, 3.622, 5.906], [8.135, 2.38, 7.223], [2.445, 6.446, 12.253], [0.884, 2.815, 6.49], [3.536, 6.479, 7.768], [10.135, 1.544, 9.189], [1.424, 10.497, 6.569], [8.848, 4.271, 8.736], [2.868, 0.084, 5.833], [5.616, 8.594, 6.327], [9.491, 3.374, 11.07], [0.703, 9.109, 6.25], [6.602, 7.205, 12.022], [0.487, 4.902, 13.593], [4.814, 10.143, 10.068], [10.112, 3.799, 6.402], [4.091, 2.649, 9.965], [3.672, 6.546, 9.347], [1.507, 2.741, 8.006], [5.25, 6.574, 9.815], [8.648, 8.859, 12.213], [4.565, 10.124, 11.687], [2.784, 7.762, 10.008], [5.108, 3.23, 15.502], [5.582, 0.697, 20.532], [9.156, 0.606, 22.766], [7.408, 9.99, 22.479], [7.459, 1.828, 18.914], [5.656, 9.668, 24.291], [7.407, 7.267, 22.287], [7.404, 2.017, 22.28], [0.357, 5.435, 19.851], [4.459, 0.427, 15.618], [7.989, 7.086, 17.977], [3.905, 8.521, 23.868], [4.618, 7.425, 16.169], [-0.117, 1.981, 18.009], [0.405, 8.523, 23.872], [0.405, 4.744, 22.482], [2.581, 2.56, 16.193], [3.905, 9.991, 22.477], [7.405, 3.268, 23.866], [-0.568, 5.254, 17.928], [7.406, 4.742, 22.48], [9.459, 0.408, 20.607], [7.372, 6.914, 20.064], [2.157, 1.976, 24.235], [2.16, 7.227, 24.244], [9.088, 6.027, 20.691], [5.656, 5.856, 22.771], [0.341, 7.448, 19.012], [0.237, 7.023, 16.876], [3.709, 9.889, 18.273], [3.903, 4.743, 22.48], [5.652, 7.228, 24.239], [5.655, 1.976, 24.234], [2.196, 5.731, 20.73], [0.947, 10.004, 18.937], [3.902, 7.268, 22.284], [3.79, 7.261, 18.929], [3.903, 2.017, 22.28], [9.152, 1.974, 24.238], [0.405, 9.992, 22.479], [2.155, 0.606, 22.765], [0.402, 7.27, 22.289], [4.787, 1.94, 17.898], [7.355, 10.335, 19.704], [7.407, 8.52, 23.87], [4.882, 5.518, 15.846], [2.154, 9.669, 24.292], [0.402, 2.019, 22.282], [3.904, 3.268, 23.866], [9.157, 9.667, 24.295], [9.153, 7.225, 24.248], [0.03, 8.914, 20.396], [9.155, 5.858, 22.774], [0.549, 1.7, 19.979], [0.404, 3.27, 23.868], [5.657, 0.605, 22.764], [2.154, 5.858, 22.772], [5.14, 9.262, 16.568], [2.419, 8.636, 20.434], [2.246, 2.448, 18.894], [8.564, 8.624, 20.14], [6.266, 3.369, 18.491], [3.685, 5.238, 19.405], [3.892, 1.688, 19.961], [5.655, 4.416, 24.293], [4.747, 3.534, 19.977], [6.566, 9.654, 17.907], [-0.001, 3.549, 20.035], [8.4, 3.943, 13.91], [9.155, 4.415, 24.296], [1.172, 3.464, 17.321], [2.153, 4.416, 24.295], [2.231, 0.827, 20.756], [-0.356, 3.151, 15.834], [9.669, 4.412, 14.721], [1.734, 5.837, 14.46], [1.954, 8.14, 17.149], [9.257, 5.876, 15.719], [4.211, 2.033, 16.221], [6.868, 9.068, 15.568], [8.715, 1.831, 17.32], [8.399, 0.719, 15.842], [1.208, 7.367, 14.75], [7.768, 3.493, 17.088], [4.68, 4.789, 17.664], [6.839, 5.648, 16.08], [8.184, 9.647, 16.572], [2.828, 3.572, 12.059], [9.535, 8.601, 16.356], [8.077, 5.54, 17.27], [1.327, 5.261, 16.052], [1.934, 5.009, 18.412], [8.765, -0.035, 18.103], [2.352, 8.93, 18.608], [7.196, 5.091, 18.962], [5.994, 8.635, 20.234], [5.377, 6.207, 20.608], [4.318, 7.972, 20.516], [3.432, 5.409, 14.43]]}, "run_times": ["melt and quench of 2 cells with the learned potential PET-MAD, 64 runs (171 atoms): 2,806 to 5,474 s each on 4 vCPUs (AMD EPYC, Intel Xeon).", "r²SCAN relaxation, 127 runs (171 atoms): 115 to 875 s each on 16 vCPUs (AMD EPYC, Intel Xeon).", "HSE06 single point, 4 runs (171 atoms): 516 to 1,240 s each on 16 vCPUs (AMD EPYC, Intel Xeon)."]}